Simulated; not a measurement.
{"formula": "LaPtGa", "space_group": "P6_3/mmc", "property": "plasma frequency and Fermi velocity", "method": {"name": "r²SCAN", "program": "The DFT code and BoltzTraP2 26.3.1", "known_error": "In our tests on 28 metals, its plasma frequencies missed the measured ones by 13% in the median and were mostly too high, most of all in the magnets Fe and FeSn, at 1.7 and 2.6 times the measured."}, "notes": ["BoltzTraP2 interpolated the bands from 1932 irreducible k-points. The sums over the Fermi surface are at 300 K, without spin–orbit coupling. The plasma frequency is Drude's, unscreened. All electrons are taken to have one mean free path λ, which isn't calculated. Correlations that make electrons heavier are left out."], "caution": "The crystal's structure or ground state is in some doubt; see the notes after the results.", "values": {"plasma_frequency_eV": 4.24, "rms_fermi_velocity_1e5_m_per_s": 4.59, "resistivity_times_mean_free_path_1e-16_ohm_m2": 13.6, "lowest_plasma_frequency_eV": 4.11, "highest_plasma_frequency_eV": 4.49, "resistivity_times_mean_free_path_along_best_axis_1e-16_ohm_m2": 11.6, "resistivity_times_mean_free_path_along_worst_axis_1e-16_ohm_m2": 14.8}, "structure": {"cell": {"a": 4.452, "c": 7.955}, "sites": [["La", "2a", 0, 0, 0], ["Pt", "2c", "1/3", "2/3", 0.25], ["Ga", "2d", "1/3", "2/3", 0.75]], "relaxed_in": "r²SCAN", "starting_structure": "a calculated one from the Alexandria database"}, "ground_state": {"method": "r²SCAN", "program": "dft", "energy_above_hull_meV_per_atom": 27, "magnetic_order": "none"}, "notes_on_the_results": {"notes": ["The plasma frequency is 4.11 eV in the ab plane and 4.49 along c, with a root mean square of 4.24. On their own k-mesh, these sums have 0.74 states per eV and atom at the Fermi level.", "The resistivity times λ is 14.8 × 10⁻¹⁶ Ω m² in the ab plane and 11.6 along c, with a harmonic mean of 13.6.", "The remaining notes are on the crystal's structure and ground state.", "The crystal lies 27 meV per atom above another structure of this formula, one from the Materials Project in space group Pnma."]}, "run_times": {"this_property": ["r²SCAN single point with band energies, 2 runs (6 atoms, 405 k-points): 15 s (bands at 135 k-points) and 18 s (bands at 64 k-points) on 4 vCPUs (Intel Xeon).", "r²SCAN single point with band energies, 7 runs (6 atoms, 405 k-points): from 11 s (bands at 320 k-points) to 35 s (bands at 1,932 k-points) on 16 vCPUs (Intel Xeon), summing to 1.9 min.", "BoltzTraP2, band interpolation and Boltzmann transport, 5 runs (6 atoms, 5 bands): from 7 s (336 irreducible k-points) to 44 s (1,932 irreducible k-points) on 4 vCPUs (Intel Xeon), summing to 77 s.", "Together these used 38 vCPU-minutes."]}}